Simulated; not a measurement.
{"material": "amorphous Zr₀.₇Ta₀.₃O₂.₁₅ on Si₃Ge", "family": "amorphous insulators on silicon, germanium and other cubic channels", "design": {"channel": "Si3Ge", "host": "Zr", "guest": "Ta", "share": 0.3, "nitrogen": 0}, "what": "one periodic stack of amorphous Zr₀.₇Ta₀.₃O₂.₁₅ and Si₃Ge(001), with two interfaces", "formula": "Ta10Zr24Ge24O89Si64", "method": "A stack is periodic, with two abrupt interfaces on Si₃Ge(001), and has no native oxide, interlayer, hydrogen or fixed charge. The insulator has just enough extra anions to take the electrons of the faces' cut bonds. The channel is an unstrained, ordered cell of eight atoms, and not a random alloy. The insulator was melted and quenched between the faces by the learned potential PET-MAD, with every mass set to 25 u, under restraints that keep the channel whole, its back bonds free of anions, the anions apart and the film unpolarised. Then r²SCAN relaxed it for up to about eight steps at one k-point, with the channel's inner planes held, and lined up the two sides by the potentials at their atoms. The insulator's edges are medians over 6 cells of the glass alone, which PET-MAD quenched and r²SCAN relaxed. They are from PBE0 with 1/ε∞ of exact exchange, in one snapshot of PET-MAD's zero-point and 300 K vibrations. The channel's edges are HSE06's at r²SCAN's lattice, with the valence edge raised as spin–orbit coupling raises r²SCAN's. The code is our DFT code, but for the channel's lattice and spin–orbit shift and the glass's ε∞, which are VASP's.", "check_against_measurements": {"summary": "This method failed its check, against internal photoemission from one group on 12 channels and photoemission from seven groups on silicon. Between channels, a change in the insulator's conduction edge over the channel's valence edge was 0.68 eV off (root mean square), where 0.5 was allowed and predicting no change gives 0.70. A change of insulator was 0.69 eV off for electrons, against 0.64, and 0.87 for holes, against 0.92. Without silica, both were about twice as far off as predicting no change. Against internal photoemission, the conduction edges of insulators other than silica lay 0.5 eV too low on silicon, on average, and 0.5 eV too high on germanium. Barriers for holes were 0.7 eV too high on average, and Al₂O₃'s and HfO₂'s on silicon 0.9 to 2.3 eV too high. Nine of the alloy channels weren't compared, SiGe among them. The channel's gap, which the barrier for electrons subtracts, is unchecked, as are the density, the permittivity and the bonds.", "properties": {}}, "caveats": ["The potential feels no long-range field, and it sets where the ions near the interface end up, and so the interface's dipole. Melting eight pairs again in r²SCAN moved their mean barriers by up to 0.7 eV, and the standard errors leave that out.", "A stack has a gap if r²SCAN gives it over 0.3 eV at its one k-point. The others are averaged in, and the mean is unsound if they are the majority.", "By our own rule, a cell is partly crystallised if its cations' strongest Bragg peak is over half a perfect crystal's. Glassy ones have 0.15 to 0.4 of it, and some lie between.", "The hybrid's gaps of these glasses can miss those of real films by about 2 eV either way. Silica's is 9.9 eV against a measured 8.9 (Afanas'ev and Stesmans, 2000)."], "against_photoemission": "This very pair wasn't compared. In the check's ZrO₂ on Si, the insulator's conduction edge over the channel's valence edge is 0.57 eV below the median of 3 series of measurements (whose values span 1.0 eV), and the barrier for holes is 0.30 eV above the median of 3 series of measurements (whose values span 0.6 eV). This design may miss by another amount.", "this_stack": {"electron_barrier_ev": null, "hole_barrier_ev": null, "r2scan_gap_at_one_k_point_ev": 0.987}, "mean_of_all_stacks": {"electron_barrier_ev": null, "hole_barrier_ev": null, "percent_with_a_gap": 90.0}, "partly_crystallised": false, "strongest_bragg_peak_of_the_cations": 0.363, "mean_atom_of_the_channel_faces": {"bonds_to_insulator_anions": 2.062, "bonds_to_insulator_cations": 0.0, "bonds_along_the_face": 0.0, "share_with_under_four_bonds": 0.0}, "largest_force_left_ev_angstrom": 0.178, "quench_ps": 13.8, "structure_from_learned_potential": {"lattice_angstrom": [[10.99, 0.0, 0.0], [0.0, 10.99, 0.0], [0.0, 0.0, 30.177]], "sites_fractional": [["Si", 0.0198, 0.0169, 0.4623], ["Si", 0.2216, 0.2259, 0.4593], ["Si", 0.9651, 0.4811, 0.4581], ["Si", 0.2758, 0.7688, 0.4593], ["Si", 0.474, 0.98, 0.4558], ["Si", 0.7555, 0.2809, 0.4549], ["Si", 0.505, 0.5247, 0.4629], ["Si", 0.7147, 0.7273, 0.4623], ["Ge", 0.1153, 0.3722, 0.4142], ["Si", 0.3695, 0.1275, 0.4125], ["Ge", 0.1196, 0.8703, 0.4154], ["Si", 0.3756, 0.6282, 0.4122], ["Ge", 0.6103, 0.3833, 0.4118], ["Si", 0.8725, 0.1265, 0.4162], ["Ge", 0.6186, 0.8696, 0.4126], ["Si", 0.8656, 0.6299, 0.4145], ["Si", 0.995, 0.2463, 0.366], ["Ge", 0.2475, 0.9974, 0.3658], ["Si", 0.9958, 0.7476, 0.3672], ["Ge", 0.2477, 0.4988, 0.3672], ["Si", 0.4952, 0.2488, 0.3658], ["Ge", 0.7506, 1.0, 0.3674], ["Si", 0.4975, 0.7476, 0.3642], ["Ge", 0.7474, 0.5025, 0.3652], ["Si", 0.1236, 0.1264, 0.3187], ["Si", 0.3764, 0.3736, 0.3187], ["Si", 0.1236, 0.6264, 0.3187], ["Si", 0.3764, 0.8736, 0.3187], ["Si", 0.6236, 0.1264, 0.3187], ["Si", 0.8764, 0.3736, 0.3187], ["Si", 0.6236, 0.6264, 0.3187], ["Si", 0.8764, 0.8736, 0.3187], ["Si", 0.9986, 0.0014, 0.2741], ["Si", 0.2514, 0.2486, 0.2741], ["Si", 0.9986, 0.5014, 0.2741], ["Si", 0.2514, 0.7486, 0.2741], ["Si", 0.4986, 0.0014, 0.2741], ["Si", 0.7514, 0.2486, 0.2741], ["Si", 0.4986, 0.5014, 0.2741], ["Si", 0.7514, 0.7486, 0.2741], ["Ge", 0.1236, 0.3736, 0.2286], ["Si", 0.3764, 0.1264, 0.2286], ["Ge", 0.1236, 0.8736, 0.2286], ["Si", 0.3764, 0.6264, 0.2286], ["Ge", 0.6236, 0.3736, 0.2286], ["Si", 0.8764, 0.1264, 0.2286], ["Ge", 0.6236, 0.8736, 0.2286], ["Si", 0.8764, 0.6264, 0.2286], ["Si", 0.9986, 0.2486, 0.1821], ["Ge", 0.2514, 0.0014, 0.1821], ["Si", 0.9986, 0.7486, 0.1821], ["Ge", 0.2514, 0.5014, 0.1821], ["Si", 0.4986, 0.2486, 0.1821], ["Ge", 0.7514, 0.0014, 0.1821], ["Si", 0.4986, 0.7486, 0.1821], ["Ge", 0.7514, 0.5014, 0.1821], ["Si", 0.1236, 0.1264, 0.1366], ["Si", 0.3764, 0.3736, 0.1366], ["Si", 0.1236, 0.6264, 0.1366], ["Si", 0.3764, 0.8736, 0.1366], ["Si", 0.6236, 0.1264, 0.1366], ["Si", 0.8764, 0.3736, 0.1366], ["Si", 0.6236, 0.6264, 0.1366], ["Si", 0.8764, 0.8736, 0.1366], ["Si", 0.005, 0.9953, 0.0935], ["Si", 0.2494, 0.2524, 0.0906], ["Si", 0.9992, 0.5004, 0.0889], ["Si", 0.256, 0.7473, 0.091], ["Si", 0.5014, 0.0016, 0.0912], ["Si", 0.7514, 0.2494, 0.0909], ["Si", 0.4983, 0.5051, 0.0918], ["Si", 0.7616, 0.7403, 0.0912], ["Ge", 0.1213, 0.3733, 0.0404], ["Si", 0.381, 0.1321, 0.0469], ["Ge", 0.1218, 0.8624, 0.0466], ["Si", 0.3917, 0.6402, 0.0433], ["Ge", 0.6197, 0.3759, 0.047], ["Si", 0.8899, 0.1271, 0.0495], ["Ge", 0.6382, 0.8751, 0.0491], ["Si", 0.8931, 0.6322, 0.0402], ["Si", 0.023, 0.2124, 0.9969], ["Ge", 0.2444, 0.0114, 0.0033], ["Si", 0.0056, 0.7723, 0.981], ["Ge", 0.278, 0.496, 0.999], ["Si", 0.4791, 0.2716, 0.9997], ["Ge", 0.788, 0.9811, 0.0037], ["Si", 0.545, 0.7475, 0.9974], ["Ge", 0.7348, 0.5128, 0.9986], ["O", 0.7732, 0.0601, 0.5492], ["O", 0.5331, 0.8236, 0.9497], ["O", 0.5813, 0.1353, 0.7874], ["Zr", 0.5831, 0.6903, 0.8974], ["O", 0.9624, 0.6673, 0.9457], ["O", 0.3885, 0.7865, 0.875], ["O", 0.6751, 0.2537, 0.4993], ["Zr", 0.2305, 0.3381, 0.7609], ["O", 0.182, 0.365, 0.883], ["Zr", 0.3467, 0.3747, 0.5546], ["O", 0.243, 0.0212, 0.646], ["O", 0.2677, 0.5523, 0.9424], ["Zr", 0.5648, 0.0077, 0.9139], ["Zr", 0.5145, 0.5029, 0.7967], ["O", 0.5838, 0.8458, 0.7693], ["O", 0.515, 0.5132, 0.9097], ["O", 0.8092, 0.0534, 0.8208], ["Zr", 0.4445, 0.2011, 0.83], ["O", 0.057, 0.6706, 0.7517], ["Zr", 0.7359, 0.226, 0.812], ["O", 0.0965, 0.2931, 0.6663], ["O", 0.7864, 0.5494, 0.6045], ["O", 0.0069, 0.1028, 0.6168], ["Ta", 0.3321, 0.4526, 0.8953], ["O", 0.2065, 0.5039, 0.7868], ["Zr", 0.5074, 0.2689, 0.6355], ["O", 0.4464, 0.2187, 0.5687], ["O", 0.558, 0.6644, 0.8306], ["O", 0.6153, 0.6214, 0.4766], ["O", 0.2502, 0.7769, 0.7867], ["O", 0.518, 0.4259, 0.5907], ["Zr", 0.9332, 0.6623, 0.8814], ["O", 0.4109, 0.3568, 0.777], ["Ta", 0.1805, 0.4197, 0.6443], ["O", 0.5105, 0.6302, 0.6648], ["O", 0.38, 0.3724, 0.9808], ["O", 0.324, 0.974, 0.9524], ["O", 0.035, 0.5423, 0.6294], ["O", 0.6314, 0.6362, 0.9788], ["O", 0.4441, 0.0602, 0.8712], ["O", 0.0039, 0.5265, 0.508], ["O", 0.1909, 0.9818, 0.8567], ["O", 0.185, 0.1666, 0.7332], ["O", 0.4716, 0.1663, 0.6908], ["O", 0.3044, 0.81, 0.6076], ["O", 0.8905, 0.8107, 0.8335], ["Zr", 0.2143, 0.036, 0.7806], ["Ta", 0.807, 0.9101, 0.6798], ["O", 0.9361, 0.2335, 0.954], ["O", 0.5479, 0.2194, 0.9558], ["O", 0.8612, 0.378, 0.4698], ["Zr", 0.8536, 0.1386, 0.9057], ["O", 0.7744, 0.3142, 0.7565], ["Ta", 0.3484, 0.6944, 0.5658], ["O", 0.6048, 0.3592, 0.8337], ["O", 0.9135, 0.7479, 0.5901], ["O", 0.6379, 0.5465, 0.748], ["O", 0.6662, 0.1655, 0.8835], ["O", 0.2962, 0.5526, 0.5902], ["O", 0.8555, 0.5275, 0.6911], ["O", 0.7314, 0.7427, 0.6694], ["Zr", 0.0086, 0.8399, 0.7411], ["Zr", 0.6119, 0.3485, 0.9081], ["O", 0.229, 0.4726, 0.7044], ["O", 0.4441, 0.8833, 0.6947], ["Zr", 0.5858, 0.6965, 0.717], ["O", 0.8122, 0.9558, 0.6209], ["O", 0.2388, 0.7137, 0.6893], ["O", 0.3696, 0.8808, 0.4692], ["O", 0.5167, 0.688, 0.5702], ["Ta", 0.2238, 0.6343, 0.7482], ["O", 0.9136, 0.9681, 0.9027], ["Zr", 0.8549, 0.8911, 0.5505], ["O", 0.0619, 0.3184, 0.795], ["O", 0.6483, 0.176, 0.6099], ["O", 0.959, 0.7821, 0.6774], ["O", 0.0383, 0.9725, 0.7895], ["O", 0.9813, 0.4979, 0.862], ["O", 0.1347, 0.8162, 0.9578], ["O", 0.1231, 0.1201, 0.474], ["O", 0.7526, 0.6564, 0.89], ["Ta", 0.0309, 0.3297, 0.8537], ["O", 0.4316, 0.4843, 0.5076], ["O", 0.8476, 0.2969, 0.8616], ["O", 0.8233, 0.8464, 0.7482], ["O", 0.5283, 0.0207, 0.5036], ["O", 0.2717, 0.1946, 0.8105], ["Zr", 0.6007, 0.5666, 0.6127], ["O", 0.4254, 0.3057, 0.8866], ["Zr", 0.2458, 0.8643, 0.9062], ["Zr", 0.4238, 0.7953, 0.8072], ["O", 0.8821, 0.3106, 0.5696], ["O", 0.6807, 0.0051, 0.7024], ["O", 0.8978, 0.8739, 0.9849], ["O", 0.6197, 0.3972, 0.6683], ["O", 0.7608, 0.792, 0.5082], ["O", 0.4223, 0.6473, 0.7582], ["O", 0.017, 0.1486, 0.8664], ["Zr", 0.7398, 0.8903, 0.8098], ["O", 0.1433, 0.3856, 0.5784], ["O", 0.8373, 0.2655, 0.6654], ["O", 0.7314, 0.4224, 0.9487], ["O", 0.3889, 0.981, 0.7802], ["O", 0.3267, 0.3385, 0.6312], ["O", 0.1736, 0.9308, 0.7179], ["Zr", 0.8433, 0.1635, 0.6054], ["O", 0.0813, 0.7929, 0.8747], ["O", 0.2637, 0.715, 0.511], ["O", 0.3622, 0.5319, 0.8443], ["O", 0.1329, 0.1212, 0.9834], ["O", 0.9785, 0.9507, 0.5084], ["O", 0.2744, 0.2861, 0.5039], ["Ta", 0.7681, 0.385, 0.6991], ["Zr", 0.6033, 0.1435, 0.5417], ["Zr", 0.9773, 0.4551, 0.5672], ["O", 0.7273, 0.0403, 0.9525], ["Ta", 0.2911, 0.8679, 0.6691], ["O", 0.9471, 0.005, 0.6994], ["Zr", 0.097, 0.0986, 0.6732], ["Ta", 0.0149, 0.9475, 0.8536], ["O", 0.6326, 0.8866, 0.869], ["Zr", 0.5201, 0.0361, 0.7305], ["Ta", 0.8959, 0.6501, 0.6417]]}, "structure_after_r2scan": {"lattice_angstrom": [[10.99, 0.0, 0.0], [0.0, 10.99, 0.0], [0.0, 0.0, 30.177]], "sites_fractional": [["Si", 0.0274, 0.0201, 0.4608], ["Si", 0.2312, 0.2257, 0.4553], ["Si", 0.9742, 0.4833, 0.4527], ["Si", 0.2836, 0.7709, 0.4578], ["Si", 0.48, 0.9823, 0.452], ["Si", 0.7681, 0.2815, 0.4528], ["Si", 0.5164, 0.5284, 0.4606], ["Si", 0.727, 0.73, 0.4601], ["Ge", 0.1223, 0.3718, 0.4117], ["Si", 0.3751, 0.1278, 0.4097], ["Ge", 0.1226, 0.8692, 0.4155], ["Si", 0.3814, 0.6287, 0.4117], ["Ge", 0.6165, 0.3813, 0.4118], ["Si", 0.8794, 0.1263, 0.4153], ["Ge", 0.6255, 0.8705, 0.4115], ["Si", 0.871, 0.6316, 0.4121], ["Si", 0.9978, 0.2472, 0.3647], ["Ge", 0.2491, 0.9971, 0.365], ["Si", 0.9989, 0.75, 0.3658], ["Ge", 0.252, 0.5014, 0.3659], ["Si", 0.4988, 0.2511, 0.3645], ["Ge", 0.7541, 0.0023, 0.3663], ["Si", 0.5007, 0.7495, 0.3636], ["Ge", 0.749, 0.5037, 0.3643], ["Si", 0.1236, 0.1264, 0.3187], ["Si", 0.3764, 0.3736, 0.3187], ["Si", 0.1236, 0.6264, 0.3187], ["Si", 0.3764, 0.8736, 0.3187], ["Si", 0.6236, 0.1264, 0.3187], ["Si", 0.8764, 0.3736, 0.3187], ["Si", 0.6236, 0.6264, 0.3187], ["Si", 0.8764, 0.8736, 0.3187], ["Si", 0.9986, 0.0014, 0.2741], ["Si", 0.2514, 0.2486, 0.2741], ["Si", 0.9986, 0.5014, 0.2741], ["Si", 0.2514, 0.7486, 0.2741], ["Si", 0.4986, 0.0014, 0.2741], ["Si", 0.7514, 0.2486, 0.2741], ["Si", 0.4986, 0.5014, 0.2741], ["Si", 0.7514, 0.7486, 0.2741], ["Ge", 0.1236, 0.3736, 0.2286], ["Si", 0.3764, 0.1264, 0.2286], ["Ge", 0.1236, 0.8736, 0.2286], ["Si", 0.3764, 0.6264, 0.2286], ["Ge", 0.6236, 0.3736, 0.2286], ["Si", 0.8764, 0.1264, 0.2286], ["Ge", 0.6236, 0.8736, 0.2286], ["Si", 0.8764, 0.6264, 0.2286], ["Si", 0.9986, 0.2486, 0.1821], ["Ge", 0.2514, 0.0014, 0.1821], ["Si", 0.9986, 0.7486, 0.1821], ["Ge", 0.2514, 0.5014, 0.1821], ["Si", 0.4986, 0.2486, 0.1821], ["Ge", 0.7514, 0.0014, 0.1821], ["Si", 0.4986, 0.7486, 0.1821], ["Ge", 0.7514, 0.5014, 0.1821], ["Si", 0.1236, 0.1264, 0.1366], ["Si", 0.3764, 0.3736, 0.1366], ["Si", 0.1236, 0.6264, 0.1366], ["Si", 0.3764, 0.8736, 0.1366], ["Si", 0.6236, 0.1264, 0.1366], ["Si", 0.8764, 0.3736, 0.1366], ["Si", 0.6236, 0.6264, 0.1366], ["Si", 0.8764, 0.8736, 0.1366], ["Si", 0.0028, 0.9968, 0.0931], ["Si", 0.2444, 0.2549, 0.0912], ["Si", 0.9946, 0.5027, 0.0878], ["Si", 0.2518, 0.7503, 0.0909], ["Si", 0.5004, 0.0021, 0.0919], ["Si", 0.7488, 0.2511, 0.0906], ["Si", 0.4986, 0.503, 0.0915], ["Si", 0.7598, 0.7403, 0.0912], ["Ge", 0.1119, 0.3692, 0.0396], ["Si", 0.3758, 0.1327, 0.0489], ["Ge", 0.118, 0.865, 0.0448], ["Si", 0.3845, 0.6357, 0.0441], ["Ge", 0.6154, 0.373, 0.0441], ["Si", 0.8814, 0.1247, 0.049], ["Ge", 0.6331, 0.8729, 0.0495], ["Si", 0.8869, 0.6349, 0.0371], ["Si", 0.0125, 0.2063, 0.9956], ["Ge", 0.2398, 0.0186, 0.0045], ["Si", 0.9945, 0.78, 0.9816], ["Ge", 0.2687, 0.4909, 0.0015], ["Si", 0.4667, 0.2686, 0.0002], ["Ge", 0.7774, 0.9811, 0.003], ["Si", 0.5336, 0.7444, 0.0004], ["Ge", 0.7248, 0.5131, 0.9951], ["O", 0.7868, 0.0563, 0.549], ["O", 0.5091, 0.825, 0.9544], ["O", 0.5587, 0.1605, 0.7844], ["Zr", 0.5628, 0.6984, 0.9024], ["O", 0.9448, 0.6822, 0.9427], ["O", 0.3602, 0.7898, 0.8809], ["O", 0.6911, 0.2501, 0.4975], ["Zr", 0.2099, 0.3327, 0.7597], ["O", 0.156, 0.3578, 0.8885], ["Zr", 0.3582, 0.374, 0.5506], ["O", 0.2082, 0.0049, 0.6419], ["O", 0.2438, 0.5448, 0.9456], ["Zr", 0.5164, 0.0187, 0.9248], ["Zr", 0.4816, 0.5084, 0.8015], ["O", 0.5766, 0.8612, 0.7807], ["O", 0.4879, 0.5164, 0.9099], ["O", 0.769, 0.0545, 0.8119], ["Zr", 0.4097, 0.1872, 0.8262], ["O", 0.0518, 0.6906, 0.7611], ["Zr", 0.7128, 0.2344, 0.8116], ["O", 0.0805, 0.2444, 0.6442], ["O", 0.7903, 0.5404, 0.6033], ["O", 0.9715, 0.0393, 0.6146], ["Ta", 0.3093, 0.4508, 0.8978], ["O", 0.2186, 0.5164, 0.7714], ["Zr", 0.5182, 0.2743, 0.6315], ["O", 0.4674, 0.2243, 0.5645], ["O", 0.526, 0.6671, 0.8378], ["O", 0.6266, 0.6248, 0.4737], ["O", 0.2453, 0.8181, 0.7906], ["O", 0.5193, 0.4355, 0.5966], ["Zr", 0.9178, 0.6829, 0.8796], ["O", 0.3883, 0.3524, 0.7821], ["Ta", 0.1729, 0.3789, 0.637], ["O", 0.5154, 0.6425, 0.6746], ["O", 0.371, 0.3702, 0.9796], ["O", 0.3246, 0.9882, 0.9521], ["O", 0.0433, 0.5163, 0.6235], ["O", 0.6218, 0.6413, 0.9752], ["O", 0.4192, 0.0596, 0.8737], ["O", 0.023, 0.533, 0.5006], ["O", 0.1733, 0.9885, 0.852], ["O", 0.1564, 0.1565, 0.7285], ["O", 0.4898, 0.1688, 0.6882], ["O", 0.3031, 0.7963, 0.6098], ["O", 0.8888, 0.815, 0.8192], ["Zr", 0.1989, 0.0218, 0.7747], ["Ta", 0.7832, 0.8751, 0.6715], ["O", 0.9232, 0.2244, 0.9526], ["O", 0.5212, 0.2074, 0.9544], ["O", 0.8712, 0.3818, 0.468], ["Zr", 0.8246, 0.1329, 0.9062], ["O", 0.7754, 0.3127, 0.7568], ["Ta", 0.3565, 0.6903, 0.5656], ["O", 0.598, 0.3806, 0.8356], ["O", 0.9383, 0.7319, 0.5881], ["O", 0.6157, 0.55, 0.7582], ["O", 0.6479, 0.1748, 0.8828], ["O", 0.3005, 0.5453, 0.5846], ["O", 0.8795, 0.5028, 0.6899], ["O", 0.7336, 0.7009, 0.6612], ["Zr", 0.95, 0.8312, 0.7472], ["Zr", 0.5861, 0.3511, 0.9055], ["O", 0.2052, 0.403, 0.6967], ["O", 0.4009, 0.9096, 0.6998], ["Zr", 0.595, 0.7044, 0.7284], ["O", 0.7702, 0.9051, 0.6125], ["O", 0.2308, 0.6995, 0.6917], ["O", 0.3724, 0.8874, 0.4653], ["O", 0.5226, 0.6863, 0.5757], ["Ta", 0.2195, 0.6738, 0.7529], ["O", 0.8468, 0.9559, 0.885], ["Zr", 0.8716, 0.8847, 0.5513], ["O", 0.0505, 0.3406, 0.7984], ["O", 0.664, 0.1847, 0.6064], ["O", 0.9449, 0.7636, 0.6787], ["O", 0.0162, 0.9825, 0.7854], ["O", 0.9643, 0.5108, 0.8626], ["O", 0.1275, 0.8166, 0.9567], ["O", 0.1312, 0.1235, 0.4717], ["O", 0.736, 0.7062, 0.881], ["Ta", 0.0084, 0.3463, 0.8565], ["O", 0.4477, 0.4886, 0.5064], ["O", 0.8363, 0.2932, 0.8614], ["O", 0.7736, 0.7904, 0.7403], ["O", 0.538, 0.0213, 0.4994], ["O", 0.2386, 0.186, 0.8063], ["Zr", 0.6072, 0.5764, 0.6221], ["O", 0.4033, 0.3068, 0.882], ["Zr", 0.2234, 0.8817, 0.9062], ["Zr", 0.4192, 0.8181, 0.8158], ["O", 0.9034, 0.3057, 0.5647], ["O", 0.6421, 0.9467, 0.6951], ["O", 0.8974, 0.8948, 0.9781], ["O", 0.6372, 0.3972, 0.6689], ["O", 0.7786, 0.7921, 0.5059], ["O", 0.4126, 0.6762, 0.7651], ["O", 0.9905, 0.1338, 0.8684], ["Zr", 0.7175, 0.8879, 0.8282], ["O", 0.1554, 0.3748, 0.567], ["O", 0.8488, 0.2375, 0.6671], ["O", 0.7121, 0.4296, 0.943], ["O", 0.3845, 0.009, 0.7835], ["O", 0.3286, 0.3178, 0.6231], ["O", 0.1403, 0.9158, 0.715], ["Zr", 0.8529, 0.1673, 0.6008], ["O", 0.0543, 0.8148, 0.8763], ["O", 0.2778, 0.7203, 0.5098], ["O", 0.3195, 0.5345, 0.8471], ["O", 0.1243, 0.1178, 0.9806], ["O", 0.9882, 0.9542, 0.5071], ["O", 0.295, 0.2867, 0.4978], ["Ta", 0.7848, 0.3672, 0.6978], ["Zr", 0.6182, 0.1378, 0.5386], ["Zr", 0.996, 0.4528, 0.5585], ["O", 0.7045, 0.0388, 0.9528], ["Ta", 0.2674, 0.8633, 0.6682], ["O", 0.9039, 0.9802, 0.7001], ["Zr", 0.0621, 0.0704, 0.6727], ["Ta", 0.9954, 0.9652, 0.848], ["O", 0.5829, 0.8905, 0.8747], ["Zr", 0.517, 0.04, 0.7302], ["Ta", 0.9056, 0.6311, 0.6381]]}, "definitions": "The barrier for holes is the channel's valence edge less the insulator's, and that for electrons is the insulator's conduction edge less the channel's. By our own rule, the glass's valence edge passes over one filled level for every 20 anions, which in oxides usually puts it 0.2 to 0.7 eV under the highest, and with nitrogen can put it further. Its conduction edge passes over up to as many empty levels that are spread over fewer than ten atoms.", "notes_on_the_results": {"why_null": "On silicon, melts by this potential put the conduction edges of Al₂O₃, AlN and ZrO₂ 0.9 to 1.7 eV below those from internal photoemission. Si₃Ge wasn't compared, but its faces are mostly silicon, so its barriers are left null too where the cations are mostly Al or mostly Zr."}, "run_times": ["r²SCAN and HSE06 on the channel's crystal in our DFT code (8 atoms): 120 s on 16 vCPUs (Intel Xeon).", "melt, quench and vibrations of the glass with PET-MAD, 6 runs (104 atoms): 2,234 to 3,612 s each on 4 vCPUs (AMD EPYC).", "r²SCAN relaxation of the glass in our DFT code, 6 runs (104 atoms): 154 to 640 s each on 16 vCPUs (AMD EPYC, Intel Xeon).", "levels of the glass in our DFT code, once with HSE06 and twice with dielectric-dependent PBE0, 6 runs (104 atoms): 223 to 588 s each on 16 vCPUs (AMD EPYC, Intel Xeon).", "melt and quench of the insulator on the channel with PET-MAD, 10 runs (211 atoms): 660 to 1,141 s each on 16 vCPUs (AMD EPYC, Intel Xeon).", "r²SCAN relaxation of the stack in our DFT code, 10 runs (211 atoms): 143 to 467 s each on 16 vCPUs (Intel Xeon)."]}